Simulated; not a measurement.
{"formula": "Rb3NaMn2Br9", "space_group": "P-3m1", "property": "electric field gradients and quadrupole couplings", "method": {"name": "r²SCAN+U+rVV10 (U = 1.7 eV on Mn)", "program": "dft", "known_error": "In our tests on 74 crystals, none a known magnet or with a U, 83 quadrupole couplings lay typically 10% from the measured ones, but small ones can be far off, and in four salts with nearly degenerate d orbitals Fe's Mössbauer splittings were mostly 1.6 to 3 times too large."}, "notes": ["The gradients are for atoms at rest. Vzz is the tensor's principal value of largest size. A coupling is the size of eQVzz/h, for the isotope's tabulated quadrupole moment Q (Stone, IAEA, INDC(NDS)-0833, 2021). A site's number counts its element's sites in the structure's order.", "The gradients are those of the magnetic state, whose order, uneven filling of the orbitals or slight distortion can give a site a gradient or an asymmetry that the structure's symmetry forbids. Where it makes a site's atoms differ, the largest is given. An NQR line leaves out the hyperfine field of that order, which would split it.", "The remaining notes are on the crystal's structure and ground state.", "r²SCAN+U+rVV10 can choose the wrong magnetic order, or give one to a crystal that really has none."], "caution": "Some of these results are doubtful; see the notes after them.", "structure": {"cell": {"a": 7.528, "c": 9.319}, "sites": [["Rb", "1a", 0, 0, 0], ["Rb", "2d", "1/3", "2/3", 0.341], ["Na", "1b", 0, 0, 0.5], ["Mn", "2d", "1/3", "2/3", 0.8322], ["Br", "3e", 0.5, 0, 0], ["Br", "6i", 0.1709, 0.8291, 0.6806]], "relaxed_in": "r²SCAN+U+rVV10 (U = 1.7 eV on Mn)", "starting_structure": "a calculated one from the Alexandria database"}, "values": {"sites": {"Rb1": {"Vzz_1e21_V_per_m2": -0.81, "asymmetry": 0.0, "isotope": "87Rb", "quadrupole_coupling_size_MHz": 2.61, "highest_NQR_line_MHz": 1.3}, "Rb2": {"Vzz_1e21_V_per_m2": 0.57, "asymmetry": 0.0, "isotope": "87Rb", "quadrupole_coupling_size_MHz": 1.84, "highest_NQR_line_MHz": 0.921}, "Na": {"Vzz_1e21_V_per_m2": -0.13, "asymmetry": 0.0, "isotope": "23Na", "quadrupole_coupling_size_MHz": 0.334, "highest_NQR_line_MHz": 0.167}, "Mn": {"Vzz_1e21_V_per_m2": 0.56, "asymmetry": 0.0, "isotope": "55Mn", "quadrupole_coupling_size_MHz": 4.48, "highest_NQR_line_MHz": 1.34}, "Br1": {"Vzz_1e21_V_per_m2": 34.6, "asymmetry": 0.0, "Vzz_axis": "towards a neighbouring Mn", "isotope": "79Br", "quadrupole_coupling_size_MHz": 258, "highest_NQR_line_MHz": 129}, "Br2": {"Vzz_1e21_V_per_m2": 21.3, "asymmetry": 0.0, "Vzz_axis": "along its bonds to Mn and Na", "isotope": "79Br", "quadrupole_coupling_size_MHz": 159, "highest_NQR_line_MHz": 79.5}}}, "ground_state": {"method": "r²SCAN+U+rVV10", "program": "dft", "energy_above_hull_meV_per_atom": 31, "magnetic_order": "ferromagnetic", "kind_of_order_is_decided_in_this_method": false}, "notes_on_the_results": {"notes": ["By Löwdin's projections, Br1's p orbital along the axis of Vzz holds 1.70 electrons, and the two across it 1.95 each on average; Br2's p orbital along the axis of Vzz holds 1.76 electrons, and the two across it 1.94 each on average. These counts move charge from anions to cations, so they compare only between sites with like neighbours, and to about 0.03 electron. In our tests such counts followed large changes of a gradient, but not always those of about 10%.", "At Rb1, Rb2, Na and Mn, a coarser mesh of k-points may change the gradient by up to a quarter, or by 0.04 × 10²¹ V/m² where it is small.", "The remaining notes are on the crystal's structure and ground state.", "The magnetic order is undecided, since the lowest states are too close to rank with confidence.", "The Mn ions lie on a symmetry axis and, by a rough count from the net moment, may have their d level partly filled, and no run started from a Jahn–Teller distortion that alternates from ion to ion. So r²SCAN+U+rVV10 could have missed a gap that needs such a distortion, or an order of the orbitals or charges.", "The electrons with a U may settle in several states, and this is the lowest that a search found in this cell.", "The ground state's Fermi level lies about 0.2 eV below a gap of about 3.0 eV, with 1 hole between them for every 15 atoms.", "The crystal comes out as a metal with its U, which suits insulators: a U favours moments, and an order of charges or orbitals that would open a gap can be missed."]}, "run_times": {"this_property": ["r²SCAN+U+rVV10 single point with electric field gradients, 2 runs (15 atoms, spin-polarised): 46 s (243 k-points) and 72 s (525 k-points) on 16 vCPUs (Intel Xeon).", "r²SCAN+U+rVV10 single point (15 atoms, 288 k-points, spin-polarised): 49 s on 16 vCPUs (Intel Xeon).", "Together these used 45 vCPU-minutes."]}}